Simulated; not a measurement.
{"material": "amorphous Al₀.₆Sc₀.₄O₀.₉₁N₀.₃₉ on monolayer WSe₂", "family": "amorphous insulators on monolayer channels", "design": {"channel": "WSe2", "host": "Al", "guest": "Sc", "share": 0.4, "nitrogen": 0.3}, "what": "one periodic stack of amorphous Al₀.₆Sc₀.₄O₀.₉₁N₀.₃₉ and monolayer WSe₂, with two interfaces", "formula": "Al36Sc24W12H8N24O58Se24", "method": "A stack is periodic, with one perfect trigonal prismatic sheet of 12 formula units between the two faces of a film of the insulator. The film was melted and quenched alone by the learned potential PET-MAD, with every mass set to 25 u, and four hydrogens on each face, which extra anions balance (two H₂O in an oxide). Restraints kept it within 21 Å, the anions apart, and each hydrogen on an anion near its face. That potential, with D3's dispersion, laid the sheet on the film and set the stack's height. Then r²SCAN+rVV10 relaxed its atoms for up to about eight steps at Γ, and r²SCAN at one other k-point lined up the sheet and the film's middle by the potentials at their atoms. The insulator's edges are medians over 6 cells of the glass alone, which PET-MAD quenched and r²SCAN relaxed. They are from PBE0 with 1/ε∞ of exact exchange, in one snapshot of PET-MAD's zero-point and 300 K vibrations. The sheet is cut from the 2H crystal, as r²SCAN+rVV10 relaxes that. Its edges are the free sheet's in HSE06, each moved as spin–orbit coupling moves r²SCAN's. The code is our DFT code, but for the crystal, the spin–orbit shifts and the glass's ε∞, which are VASP's.", "check_against_measurements": {"summary": "This method failed its check, against 20 barriers for holes by photoemission on MoS₂ and WS₂ of one or more layers. A change of insulator was 1.31 eV off (root mean square), where 0.5 was allowed and predicting no change gives 1.28. The values were 1.0 eV off, and the worst, one each of TiO₂ and ZnO, 2.5 eV. Three changes of channel on silica were 0.95 eV off, against 0.57. Six conduction edges by internal photoemission were from 0.4 eV too low to 1.4 eV too high. These figures are from before hydrogen was tethered to the anions in the melt. The channel's gap, which the barrier for electrons subtracts, is unchecked, as are the density, the permittivity and the bonds.", "properties": {}}, "caveats": ["The barriers rest on the dipoles of the film's faces, which the potential and the assumed amount of hydrogen set, and the standard errors leave that out. The potential feels no long-range field, and nothing keeps a film unpolarised. So a stack's barriers are for the film's middle, between faces whose own can differ by 2 eV. An insulator that is grown on a sheet may meet it quite differently, and its screening of the sheet's gap isn't included.", "A stack has a gap if r²SCAN gives it over 0.3 eV at its one k-point. The others are averaged in, and the mean is unsound if they are the majority.", "By our own rule, a cell is partly crystallised if its cations' strongest Bragg peak is over half a perfect crystal's. Glassy ones have 0.15 to 0.4 of it, and some lie between.", "The hybrid's gaps of these glasses can miss those of real films by about 2 eV either way. Silica's is 9.9 eV against a measured 8.9 (Afanas'ev and Stesmans, 2000).", "The quick quench leaves defects in some films, such as molecules of water, or silicon with under four anions."], "this_stack": {"electron_barrier_ev": 0.956, "hole_barrier_ev": 2.122, "r2scan_gap_at_one_k_point_ev": 1.731}, "mean_of_all_stacks": {"electron_barrier_ev": 1.585, "hole_barrier_ev": 1.494, "percent_with_a_gap": 100.0}, "partly_crystallised": false, "strongest_bragg_peak_of_the_cations": 0.222, "closest_pair_across_without_hydrogen": {"atoms": "Se–O", "angstrom": 3.15}, "hydrogens_on_no_anion": 0, "oxygens_with_two_or_more_hydrogens": 0, "quench_ps": 14.1, "structure_from_learned_potential": {"lattice_angstrom": [[11.424, 0.0, 0.0], [-5.712, 9.894, 0.0], [0.0, 0.0, 24.535]], "sites_fractional": [["W", 0.1563, 0.641, 0.0625], ["Se", 0.8243, 0.3061, 0.9959], ["Se", 0.8235, 0.3079, 0.1313], ["W", 0.3222, 0.9727, 0.0634], ["Se", 0.9886, 0.6397, 0.9945], ["Se", 0.9879, 0.6392, 0.1294], ["W", 0.1543, 0.1382, 0.063], ["Se", 0.8219, 0.8071, 0.9945], ["Se", 0.8219, 0.8057, 0.1306], ["W", 0.3229, 0.4749, 0.062], ["Se", 0.9882, 0.1388, 0.996], ["Se", 0.9891, 0.1396, 0.1313], ["W", 0.4895, 0.807, 0.0624], ["Se", 0.1551, 0.4743, 0.9953], ["Se", 0.1576, 0.475, 0.1306], ["W", 0.4915, 0.3068, 0.0628], ["Se", 0.1556, 0.9726, 0.9952], ["Se", 0.1548, 0.9723, 0.1308], ["W", 0.6556, 0.6403, 0.0623], ["Se", 0.3228, 0.3051, 0.9951], ["Se", 0.3232, 0.3071, 0.129], ["W", 0.8218, 0.9727, 0.0632], ["Se", 0.4894, 0.641, 0.9941], ["Se", 0.4888, 0.6399, 0.13], ["W", 0.6571, 0.1402, 0.0637], ["Se", 0.3228, 0.8078, 0.9945], ["Se", 0.3228, 0.8062, 0.1306], ["W", 0.8221, 0.4729, 0.0626], ["Se", 0.4904, 0.1383, 0.9968], ["Se", 0.4895, 0.1403, 0.1312], ["W", 0.9882, 0.8065, 0.0624], ["Se", 0.6563, 0.4735, 0.9947], ["Se", 0.6564, 0.4745, 0.1307], ["W", 0.9902, 0.307, 0.0637], ["Se", 0.6566, 0.9746, 0.9949], ["Se", 0.6553, 0.9724, 0.131], ["N", 0.1217, 0.7255, 0.2534], ["Sc", 0.2182, 0.5577, 0.4052], ["Sc", 0.8833, 0.6652, 0.5815], ["Al", 0.2198, 0.3057, 0.4244], ["O", 0.574, 0.3609, 0.4585], ["O", 0.7599, 0.207, 0.3186], ["Al", 0.1553, 0.7722, 0.4807], ["O", 0.1169, 0.9073, 0.7631], ["Al", 0.3308, 0.2695, 0.5323], ["Al", 0.6172, 0.6448, 0.5807], ["N", 0.0325, 0.5036, 0.7088], ["Al", 0.9428, 0.225, 0.4571], ["Al", 0.9253, 0.8216, 0.4118], ["O", 0.0758, 0.7524, 0.548], ["O", 0.1947, 0.1501, 0.8043], ["O", 0.8592, 0.4905, 0.2899], ["O", 0.0774, 0.5655, 0.352], ["Al", 0.6082, 0.8849, 0.6431], ["O", 0.3803, 0.9275, 0.8165], ["O", 0.0814, 0.8681, 0.4477], ["Sc", 0.8119, 0.1914, 0.5725], ["N", 0.4292, 0.8207, 0.6204], ["O", 0.942, 0.6342, 0.7749], ["O", 0.6127, 0.7305, 0.6514], ["Al", 0.0443, 0.0195, 0.7741], ["Al", 0.8832, 0.4538, 0.761], ["O", 0.9042, 0.3448, 0.8108], ["O", 0.4052, 0.4134, 0.8433], ["N", 0.0884, 0.3543, 0.4181], ["O", 0.0596, 0.2182, 0.3181], ["Al", 0.1007, 0.1588, 0.6327], ["O", 0.5716, 0.9106, 0.3772], ["O", 0.9361, 0.1069, 0.7817], ["O", 0.1507, 0.5112, 0.5898], ["O", 0.4287, 0.0277, 0.7151], ["Al", 0.0094, 0.4168, 0.6435], ["Sc", 0.4825, 0.2568, 0.3904], ["Sc", 0.7526, 0.5982, 0.3141], ["Sc", 0.231, 0.5613, 0.7415], ["Al", 0.5224, 0.1938, 0.5874], ["N", 0.3316, 0.8988, 0.4925], ["O", 0.6573, 0.5344, 0.6266], ["Al", 0.4996, 0.1192, 0.844], ["Al", 0.7231, 0.7356, 0.8143], ["Al", 0.0058, 0.7795, 0.8184], ["Al", 0.0365, 0.5595, 0.2813], ["O", 0.9356, 0.9144, 0.3545], ["N", 0.1411, 0.308, 0.8803], ["O", 0.4339, 0.5934, 0.5711], ["N", 0.8659, 0.4198, 0.607], ["O", 0.8746, 0.6503, 0.3948], ["O", 0.7185, 0.9867, 0.592], ["Sc", 0.7657, 0.6932, 0.6888], ["Al", 0.7355, 0.4138, 0.6557], ["N", 0.5971, 0.1479, 0.4131], ["O", 0.2016, 0.8426, 0.6788], ["O", 0.6711, 0.8617, 0.8226], ["O", 0.1138, 0.1231, 0.4172], ["Al", 0.021, 0.2735, 0.8202], ["O", 0.5913, 0.5966, 0.508], ["Sc", 0.6037, 0.7802, 0.4236], ["O", 0.8882, 0.321, 0.4994], ["N", 0.1812, 0.3806, 0.7769], ["O", 0.7904, 0.7738, 0.5732], ["N", 0.2854, 0.3752, 0.4939], ["O", 0.2377, 0.2787, 0.594], ["Sc", 0.4698, 0.488, 0.3279], ["Al", 0.7379, 0.3506, 0.3306], ["O", 0.3249, 0.0506, 0.391], ["Al", 0.1877, 0.379, 0.2899], ["Al", 0.7667, 0.2176, 0.8526], ["O", 0.4676, 0.3085, 0.5729], ["Sc", 0.5056, 0.9407, 0.5387], ["O", 0.4893, 0.2263, 0.7951], ["N", 0.6423, 0.2378, 0.8886], ["O", 0.6226, 0.8909, 0.4931], ["O", 0.3473, 0.0887, 0.8858], ["Sc", 0.8846, 0.0807, 0.7001], ["Al", 0.6915, 0.0867, 0.3732], ["O", 0.1219, 0.7804, 0.8643], ["O", 0.0626, 0.4193, 0.2705], ["Al", 0.5222, 0.235, 0.7226], ["Al", 0.369, 0.9246, 0.6536], ["Al", 0.055, 0.6772, 0.7119], ["Al", 0.8377, 0.993, 0.8379], ["Al", 0.2787, 0.913, 0.754], ["Al", 0.4985, 0.6501, 0.7099], ["N", 0.95, 0.1412, 0.5201], ["N", 0.9379, 0.7027, 0.663], ["O", 0.861, 0.1381, 0.8721], ["O", 0.6247, 0.6422, 0.7516], ["Al", 0.329, 0.6235, 0.616], ["Al", 0.2745, 0.4583, 0.8432], ["Al", 0.2027, 0.0393, 0.4357], ["O", 0.4384, 0.7407, 0.7443], ["O", 0.3223, 0.3734, 0.2599], ["N", 0.1063, 0.1192, 0.704], ["Sc", 0.1166, 0.3262, 0.5481], ["O", 0.8252, 0.5418, 0.5086], ["N", 0.3052, 0.6321, 0.8484], ["N", 0.4141, 0.3238, 0.7151], ["Sc", 0.5753, 0.4407, 0.795], ["O", 0.0884, 0.0061, 0.6017], ["Al", 0.4194, 0.5509, 0.4993], ["Sc", 0.5622, 0.9263, 0.7732], ["O", 0.8388, 0.3897, 0.3954], ["Sc", 0.6926, 0.5595, 0.451], ["O", 0.2003, 0.7303, 0.7641], ["Sc", 0.2098, 0.9587, 0.5554], ["O", 0.3552, 0.3284, 0.3847], ["O", 0.3744, 0.0331, 0.6013], ["N", 0.621, 0.1534, 0.5423], ["O", 0.6114, 0.6204, 0.3888], ["Sc", 0.4329, 0.965, 0.4168], ["Al", 0.9661, 0.5614, 0.4039], ["O", 0.6973, 0.5879, 0.8432], ["O", 0.5887, 0.2474, 0.6524], ["O", 0.6761, 0.9827, 0.703], ["N", 0.9823, 0.2357, 0.6333], ["O", 0.8592, 0.1188, 0.3966], ["N", 0.6072, 0.3944, 0.3352], ["N", 0.091, 0.6047, 0.4579], ["Sc", 0.6926, 0.2837, 0.4744], ["Al", 0.9915, 0.0826, 0.3641], ["N", 0.3416, 0.5283, 0.6754], ["N", 0.713, 0.4062, 0.732], ["O", 0.8757, 0.8954, 0.7022], ["Sc", 0.2842, 0.2297, 0.8723], ["N", 0.911, 0.8768, 0.8234], ["O", 0.4022, 0.6476, 0.4478], ["Sc", 0.0566, 0.9127, 0.6741], ["O", 0.2614, 0.111, 0.5017], ["O", 0.6372, 0.0989, 0.8099], ["Sc", 0.977, 0.5112, 0.5291], ["Sc", 0.8057, 0.9316, 0.5242], ["O", 0.8046, 0.8229, 0.4554], ["Sc", 0.4195, 0.4004, 0.6431], ["Al", 0.2432, 0.2681, 0.7458], ["O", 0.2925, 0.5063, 0.3376], ["Al", 0.2464, 0.7534, 0.8365], ["Sc", 0.9627, 0.3236, 0.3451], ["N", 0.621, 0.6154, 0.2722], ["H", 0.2154, 0.7958, 0.2653], ["H", 0.3301, 0.3321, 0.227], ["H", 0.097, 0.7588, 0.2198], ["H", 0.5948, 0.6551, 0.2407], ["H", 0.2753, 0.9948, 0.8858], ["H", 0.1027, 0.3067, 0.9177], ["H", 0.4084, 0.6906, 0.8515], ["H", 0.648, 0.305, 0.9165]]}, "structure_after_r2scan": {"lattice_angstrom": [[11.424, 0.0, 0.0], [-5.712, 9.894, 0.0], [0.0, 0.0, 24.535]], "sites_fractional": [["W", 0.1492, 0.606, 0.0671], ["Se", 0.8177, 0.2709, 0.9987], ["Se", 0.8166, 0.2715, 0.135], ["W", 0.3165, 0.9383, 0.0668], ["Se", 0.9825, 0.6042, 0.9981], ["Se", 0.9806, 0.6029, 0.1344], ["W", 0.148, 0.103, 0.0659], ["Se", 0.8162, 0.7713, 0.9978], ["Se", 0.8153, 0.7705, 0.1347], ["W", 0.3169, 0.4395, 0.0656], ["Se", 0.982, 0.1042, 0.9983], ["Se", 0.983, 0.104, 0.1348], ["W", 0.483, 0.7714, 0.0658], ["Se", 0.149, 0.4409, 0.9994], ["Se", 0.1513, 0.439, 0.1347], ["W", 0.4844, 0.2705, 0.0657], ["Se", 0.1488, 0.9364, 0.9983], ["Se", 0.1487, 0.9377, 0.1343], ["W", 0.6493, 0.6049, 0.0661], ["Se", 0.3161, 0.2707, 0.9978], ["Se", 0.3167, 0.2708, 0.1325], ["W", 0.8163, 0.9376, 0.0664], ["Se", 0.4834, 0.6055, 0.9973], ["Se", 0.4827, 0.6049, 0.1339], ["W", 0.6503, 0.1046, 0.0667], ["Se", 0.3155, 0.772, 0.9982], ["Se", 0.3176, 0.7718, 0.1346], ["W", 0.8158, 0.4372, 0.0663], ["Se", 0.4838, 0.1024, 0.9988], ["Se", 0.4838, 0.1052, 0.1348], ["W", 0.9818, 0.7703, 0.0663], ["Se", 0.6504, 0.4392, 0.9982], ["Se", 0.6491, 0.4378, 0.1344], ["W", 0.9836, 0.2715, 0.067], ["Se", 0.6502, 0.9386, 0.9979], ["Se", 0.6494, 0.937, 0.1344], ["N", 0.134, 0.7332, 0.25], ["Sc", 0.2214, 0.5679, 0.405], ["Sc", 0.8833, 0.6675, 0.5814], ["Al", 0.2226, 0.3156, 0.4229], ["O", 0.5751, 0.3697, 0.4575], ["O", 0.7634, 0.2204, 0.3184], ["Al", 0.1579, 0.7818, 0.4797], ["O", 0.1164, 0.9148, 0.7609], ["Al", 0.3335, 0.2799, 0.5312], ["Al", 0.6186, 0.6521, 0.5802], ["N", 0.0328, 0.5124, 0.7084], ["Al", 0.9448, 0.2317, 0.4565], ["Al", 0.9288, 0.8316, 0.4112], ["O", 0.0763, 0.7608, 0.5469], ["O", 0.1939, 0.1558, 0.8016], ["O", 0.8641, 0.5085, 0.2902], ["O", 0.0794, 0.5731, 0.3517], ["Al", 0.6098, 0.8936, 0.6425], ["O", 0.3821, 0.9349, 0.8158], ["O", 0.0849, 0.8791, 0.4471], ["Sc", 0.8145, 0.1963, 0.5713], ["N", 0.4312, 0.8301, 0.619], ["O", 0.9431, 0.643, 0.7744], ["O", 0.6138, 0.7392, 0.6509], ["Al", 0.0421, 0.026, 0.7718], ["Al", 0.8838, 0.4626, 0.7612], ["O", 0.9057, 0.3544, 0.811], ["O", 0.4073, 0.4227, 0.8405], ["N", 0.0907, 0.3642, 0.4189], ["O", 0.0633, 0.2286, 0.3176], ["Al", 0.1007, 0.1687, 0.6303], ["O", 0.5756, 0.9221, 0.3761], ["O", 0.9357, 0.1142, 0.7801], ["O", 0.152, 0.521, 0.588], ["O", 0.4279, 0.0358, 0.7143], ["Al", 0.0088, 0.4283, 0.6422], ["Sc", 0.4857, 0.2658, 0.3893], ["Sc", 0.7504, 0.6096, 0.3151], ["Sc", 0.2305, 0.5683, 0.741], ["Al", 0.5232, 0.2019, 0.5869], ["N", 0.3351, 0.9069, 0.4911], ["O", 0.6563, 0.5416, 0.6269], ["Al", 0.4996, 0.1252, 0.8438], ["Al", 0.7229, 0.7447, 0.8137], ["Al", 0.0048, 0.7878, 0.8179], ["Al", 0.0399, 0.5703, 0.2806], ["O", 0.9374, 0.9228, 0.3536], ["N", 0.1446, 0.3097, 0.8791], ["O", 0.4363, 0.6027, 0.5703], ["N", 0.8686, 0.4389, 0.6063], ["O", 0.8782, 0.6612, 0.3942], ["O", 0.7224, 0.9929, 0.5915], ["Sc", 0.7678, 0.705, 0.688], ["Al", 0.7347, 0.4224, 0.656], ["N", 0.6003, 0.1565, 0.4139], ["O", 0.2018, 0.8489, 0.6771], ["O", 0.6713, 0.8706, 0.8214], ["O", 0.1169, 0.1333, 0.4155], ["Al", 0.02, 0.2793, 0.8208], ["O", 0.5944, 0.606, 0.5073], ["Sc", 0.6084, 0.791, 0.4219], ["O", 0.8924, 0.3287, 0.4996], ["N", 0.1795, 0.3875, 0.7763], ["O", 0.7921, 0.7789, 0.5733], ["N", 0.2884, 0.3856, 0.4924], ["O", 0.2387, 0.2885, 0.5922], ["Sc", 0.4687, 0.4969, 0.327], ["Al", 0.7431, 0.3648, 0.3296], ["O", 0.3281, 0.0602, 0.3905], ["Al", 0.1886, 0.388, 0.2881], ["Al", 0.7671, 0.2255, 0.8523], ["O", 0.4696, 0.3171, 0.5718], ["Sc", 0.5078, 0.9483, 0.5374], ["O", 0.486, 0.2329, 0.7956], ["N", 0.6409, 0.2397, 0.8895], ["O", 0.6256, 0.8988, 0.4922], ["O", 0.3465, 0.0928, 0.8861], ["Sc", 0.886, 0.0904, 0.6987], ["Al", 0.6946, 0.0979, 0.372], ["O", 0.1236, 0.791, 0.863], ["O", 0.0636, 0.429, 0.2701], ["Al", 0.5215, 0.2427, 0.7226], ["Al", 0.369, 0.9332, 0.6523], ["Al", 0.0557, 0.6866, 0.7116], ["Al", 0.8385, 0.0012, 0.8365], ["Al", 0.2793, 0.921, 0.7535], ["Al", 0.4993, 0.6586, 0.7094], ["N", 0.9528, 0.1477, 0.5192], ["N", 0.9384, 0.7112, 0.6627], ["O", 0.8646, 0.1479, 0.8703], ["O", 0.6248, 0.6492, 0.7511], ["Al", 0.3306, 0.632, 0.6151], ["Al", 0.2743, 0.4639, 0.8424], ["Al", 0.2057, 0.0502, 0.4346], ["O", 0.44, 0.7507, 0.7427], ["O", 0.3251, 0.3864, 0.2579], ["N", 0.1051, 0.1288, 0.7017], ["Sc", 0.1188, 0.3382, 0.5455], ["O", 0.8262, 0.547, 0.506], ["N", 0.3027, 0.6371, 0.8469], ["N", 0.4127, 0.3293, 0.7137], ["Sc", 0.5786, 0.4502, 0.7952], ["O", 0.0889, 0.0156, 0.6001], ["Al", 0.4232, 0.5613, 0.4984], ["Sc", 0.5625, 0.9354, 0.7721], ["O", 0.8406, 0.4004, 0.395], ["Sc", 0.6954, 0.5679, 0.4502], ["O", 0.2017, 0.7391, 0.7632], ["Sc", 0.2094, 0.9681, 0.5542], ["O", 0.3588, 0.3385, 0.384], ["O", 0.3735, 0.0421, 0.6004], ["N", 0.624, 0.1613, 0.5424], ["O", 0.6164, 0.6305, 0.3871], ["Sc", 0.4341, 0.9732, 0.4153], ["Al", 0.9678, 0.5711, 0.403], ["O", 0.699, 0.598, 0.8428], ["O", 0.5888, 0.2562, 0.652], ["O", 0.6781, 0.9926, 0.7019], ["N", 0.9827, 0.2475, 0.6313], ["O", 0.8626, 0.129, 0.3953], ["N", 0.6095, 0.4044, 0.3344], ["N", 0.0936, 0.6138, 0.4569], ["Sc", 0.6959, 0.2955, 0.4745], ["Al", 0.9941, 0.0914, 0.3626], ["N", 0.3424, 0.5362, 0.6749], ["N", 0.7129, 0.412, 0.7324], ["O", 0.8787, 0.9056, 0.7024], ["Sc", 0.2905, 0.2359, 0.8683], ["N", 0.9106, 0.8849, 0.822], ["O", 0.407, 0.6575, 0.4463], ["Sc", 0.0593, 0.9227, 0.6728], ["O", 0.2644, 0.1213, 0.5005], ["O", 0.6392, 0.11, 0.808], ["Sc", 0.9803, 0.5209, 0.528], ["Sc", 0.8082, 0.9376, 0.5239], ["O", 0.8069, 0.8308, 0.4546], ["Sc", 0.4215, 0.4073, 0.642], ["Al", 0.2422, 0.2762, 0.7443], ["O", 0.2922, 0.5135, 0.3369], ["Al", 0.2463, 0.7607, 0.8358], ["Sc", 0.9662, 0.3342, 0.345], ["N", 0.6223, 0.6296, 0.2723], ["H", 0.2354, 0.7919, 0.2516], ["H", 0.3307, 0.3347, 0.2281], ["H", 0.0954, 0.7837, 0.2303], ["H", 0.5824, 0.6479, 0.2386], ["H", 0.2742, 0.9988, 0.8869], ["H", 0.1063, 0.303, 0.9168], ["H", 0.4046, 0.6958, 0.8536], ["H", 0.6432, 0.3005, 0.9196]]}, "definitions": "The barrier for holes is the channel's valence edge less the insulator's, and that for electrons is the insulator's conduction edge less the channel's. By our own rule, the glass's valence edge passes over one filled level for every 20 anions, which in oxides usually puts it 0.2 to 0.7 eV under the highest, and with nitrogen can put it further. Its conduction edge passes over up to as many empty levels that are spread over fewer than ten atoms.", "run_times": ["r²SCAN and HSE06 on the channel in our DFT code, 2 runs (3 to 12 atoms): 24 to 45 s each on 16 vCPUs (AMD EPYC, Intel Xeon).", "melt, quench and vibrations of the glass with PET-MAD, 6 runs (120 atoms): 2,406 to 2,623 s each on 4 vCPUs (AMD EPYC).", "r²SCAN relaxation of the glass in our DFT code, 6 runs (120 atoms): 150 to 354 s each on 16 vCPUs (AMD EPYC).", "levels of the glass in our DFT code, once with HSE06 and twice with dielectric-dependent PBE0, 6 runs (120 atoms): 215 to 368 s each on 16 vCPUs (AMD EPYC, Intel Xeon).", "melt and quench of the film with PET-MAD, 16 runs (150 atoms): 1,250 to 2,654 s each on 4 vCPUs (AMD EPYC, Intel Xeon).", "relaxation of the sheet on the film with PET-MAD and D3, 16 runs (186 atoms): 527 to 788 s each on 4 vCPUs (AMD EPYC).", "r²SCAN+rVV10 relaxation of the stack in our DFT code, 16 runs (186 atoms): 102 to 157 s each on 16 vCPUs (AMD EPYC)."]}